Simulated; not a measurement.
{"what": "Decomposition of Al(CH3CH(CH2)CH3)2Br in the gas", "formula": "AlC8H18Br", "abbreviations": {"CH3CH(CH2)CH3": "isobutyl, bound by its CH2"}, "about": "The first step by which one uncharged molecule falls into two, in the gas, which competes with atomic layer deposition. Routes of several steps, chains of radicals, reactions between molecules and those on surfaces weren't searched, and any of them can be far faster. The molecule is a precursor, a co-reactant or a possible by-product of a cycle that deposits a conductor, and may never have been made. Formulas show which atoms are joined, and no multiple bonds.", "method": {"program": "The DFT code, in Gaussian basis sets, with all electrons and scalar relativity (X2C), but for the values that are marked as in plane waves.", "search": "The learned potential OrbMol-v2 searched each species' shapes, conformers and spins. It also ranked the breaking of every bond outside a ring, and the usual eliminations, in which an atom or group moves through a ring of up to six to another that then leaves. It sought the saddles of up to six with low products. DFT followed the loss of each ligand from a metal, and what the potential found likeliest of the rest. Retro-ene steps, those that break two bonds of a ring, and most within one alkyl group weren't searched.", "structures": "The lowest few forms of each low spin, and the saddles, were relaxed in PBE0-D3(BJ), which also gave the harmonic vibrations. That used x2c-TZVPPall on C and H, and the energies' basis on other atoms.", "energies": "Single points on those structures, each with a search for lower electronic states, in x2c-TZVPPall (quadruple zeta from K on) with added diffuse functions, and with no counterpoise correction. Open shells are unrestricted, and so is a singlet where that lowers it. Each species has the spin that is lowest in ωB97M-V, which is the main method, and a saddle has the molecule's. ωB97M(2) is a double hybrid, which can fail badly for a partly filled d shell.", "CCSD(T)": "On restricted Hartree–Fock orbitals, in x2c-TZVPPall, plus MP2's change on going to x2c-QZVPPall with added diffuse functions. Hf to Hg instead have cc-pwCVTZ-PP and cc-pwCVQZ-PP, with core potentials. The valence is correlated, with any shells just under it. It isn't extrapolated to a complete basis.", "plane_waves": "Four functionals that are used on metals' surfaces are shown for comparison, and enter no rate. They are PAW single points on the same structures and spins, with 10 Å or more between periodic images, and cutoffs centred on 510 or 570 eV. RPBE has no dispersion, and optB88-vdW is close kin to rev-vdW-DF2, so their agreement shows little.", "thermal_terms": "An ideal gas of rigid rotors with unscaled harmonic vibrations, in one conformer. The entropy of modes under about 100 cm⁻¹ is damped by Grimme's formula. All the methods share these terms, and the spin–orbit shift.", "charges_and_bond_orders": "Intrinsic charges come from the DFT code's own form of intrinsic atomic orbitals, and bond orders are Wiberg–Mayer indices in similar orbitals.", "rates": "A channel with a saddle has transition-state theory's rate, with no tunnelling. One without is a rough ceiling, as no path was calculated: the equilibrium constant, times the rate at which its products would rejoin at every collision of hard spheres 5 Å across. That ceiling and kT/h cap every channel. A barrier to rejoining, a change of spin or the need to line up can make the real rate lower by powers of ten. Each is then slowed to 100 Pa of N2 by Lindemann and Hinshelwood's formula, with strong collisions and harmonic states. They're forward rates alone, and an error of 10 kJ/mol changes one 8-fold at 300 °C. The shared entropies' error can be tenfold too, and isn't in the spread."}, "check_against_measurements": "A check on 9 measured activation energies (of β-hydride elimination from alkyls of B, Al and Ga, and of the decay of SiH4, Si2H6 and GeH4) missed its marks, as only 5 gave a saddle in PBE0. With ωB97M-V added for such saddles, 9 of the same cases give one, and ωB97M-V is off by a mean of 10 kJ/mol (6.3%), and most on Si2H6, whose saddle lies under its products. Its changes between like molecules are 83% off, and too few are clear for a verdict. On 36 measured main-group bond enthalpies (nearly all to H, halogens or alkyls, and none of them to Ga or In), ωB97M-V is off by a mean of 10 kJ/mol (3.1%), and passes the marks that were set beforehand. Against 5 measured rates of silanes' and aluminium alkyls' eliminations at high pressure, the rates were off by a mean factor of 18.1 in ωB97M-V, 19.8 in PBE0-D3(BJ) and 86.0 in r²SCAN-D4. As free-energy barriers, in ωB97M-V, 8 differences between them of over 0.2 eV (0.68 on average) were 29% off, and 100% had the right sign. So ωB97M-V missed our pass mark (tenfold, with differences under 50% off and 85% right in sign). No transition metal's rate was checked, nor the slowing at low pressure.", "searched": {"starts_of_the_molecule": 52, "channels_ranked_by_the_learned_potential": 17, "saddles_sought": 6, "saddles_that_it_found": 5}, "channels": [{"reaction": "Al(CH3CH(CH2)CH3)2Br → AlH(CH3CH(CH2)CH3)Br + CH3C(CH2)CH3", "how": "H moves from C to Al through a ring of 4 atoms, and the bond between that Al and C breaks", "products_less_the_molecule": {"enthalpy_at_298_K_kJ_per_mol": {"ωB97M-V": 111.7, "PBE0-D3(BJ)": 119.9, "r²SCAN-D4": 111.2, "ωB97M(2)": 111.1, "CCSD(T)": 108.3}, "agreement": "They agree on its sign, and span 12 kJ/mol, or 10% of ωB97M-V's.", "the_same_in_plane_waves": {"rev-vdW-DF2": 99.0, "r²SCAN+rVV10": 113.3, "optB88-vdW": 98.5, "RPBE": 71.5}, "PBE0-D3(BJ)_entropy_at_298_K_and_1_bar_J_per_mol_K": 179}, "saddle": {"notes": "It's the lowest of 32 tries with the learned potential, refined in PBE0-D3(BJ). Only the potential's own saddle, which lies close by, was followed downhill to both sides. In ωB97M-V's enthalpy it lies below the separate products.", "over_the_molecule": {"enthalpy_at_298_K_kJ_per_mol": {"ωB97M-V": 110.8, "PBE0-D3(BJ)": 103.2, "r²SCAN-D4": 90.7, "ωB97M(2)": 114.3, "CCSD(T)": 114.6}, "agreement": "They agree on its sign, and span 24 kJ/mol, or 22% of ωB97M-V's.", "the_same_in_plane_waves": {"rev-vdW-DF2": 89.6, "r²SCAN+rVV10": 89.8, "optB88-vdW": 89.9, "RPBE": 99.0}, "PBE0-D3(BJ)_entropy_at_298_K_and_1_bar_J_per_mol_K": -14}, "in_PBE0-D3(BJ)": {"imaginary_wavenumber_cm⁻¹": 629, "breaking": [{"bond": "C–H", "length_Å": 1.734, "PBE0_order": 0.26}, {"bond": "Al–C", "length_Å": 2.078, "PBE0_order": 0.48}], "forming": [{"bond": "Al–H", "length_Å": 1.66, "PBE0_order": 0.54}], "atoms_Å": "Al 0.000 0.000 0.000; Br -1.111 -2.005 -0.119; C -0.442 1.315 1.386; H -1.350 1.848 1.083; H 0.354 2.071 1.419; C -0.632 0.714 2.782; H -1.451 -0.013 2.729; C 0.612 -0.029 3.243; H 0.482 -0.440 4.247; H 1.476 0.642 3.267; H 0.855 -0.863 2.578; C -1.023 1.785 3.793; H -1.930 2.307 3.483; H -1.201 1.355 4.782; H -0.227 2.529 3.889; C 2.027 -0.352 -0.294; H 2.588 0.255 0.408; H 2.174 -1.424 -0.239; C 1.701 0.211 -1.548; H 0.023 0.651 -1.527; C 2.125 1.618 -1.840; H 2.047 2.253 -0.958; H 3.178 1.589 -2.138; H 1.546 2.059 -2.651; C 1.532 -0.696 -2.728; H 2.533 -0.947 -3.095; H 1.032 -1.623 -2.449; H 0.975 -0.217 -3.532"}}, "forward_rate_at_300_°C": {"log10_per_s_in_100_Pa_of_N2": {"ωB97M-V": 2.4, "PBE0-D3(BJ)": 3.1, "r²SCAN-D4": 4.2, "ωB97M(2)": 2.1, "CCSD(T)": 2.1}, "in_ωB97M-V": {"at_high_pressure": {"log10_per_s": 2.4, "Arrhenius_energy_kJ_per_mol": 118, "log10_of_the_prefactor_per_s": 13.2}, "log10_of_the_share_of_10_Pa_of_this_reactant_that_this_step_alone_would_split_at_equilibrium": 0.0}}}, {"reaction": "Al(CH3CH(CH2)CH3)2Br → Al(CH3CH(CH2)CH3)(CH3)Br + CH3CHCH2", "how": "C moves from C to Al through a ring of 4 atoms, and the bond between that Al and C breaks", "products_less_the_molecule": {"enthalpy_at_298_K_kJ_per_mol": {"ωB97M-V": 80.4, "PBE0-D3(BJ)": 90.4, "r²SCAN-D4": 79.2, "ωB97M(2)": 82.0, "CCSD(T)": 78.4}, "agreement": "They agree on its sign, and span 12 kJ/mol, or 15% of ωB97M-V's.", "the_same_in_plane_waves": {"rev-vdW-DF2": 74.9, "r²SCAN+rVV10": 82.1, "optB88-vdW": 73.0, "RPBE": 37.8}, "PBE0-D3(BJ)_entropy_at_298_K_and_1_bar_J_per_mol_K": 200}, "saddle": {"notes": "It's the lowest of 32 tries with the learned potential, refined in PBE0-D3(BJ). Only the potential's own saddle, which lies close by, was followed downhill to both sides.", "over_the_molecule": {"enthalpy_at_298_K_kJ_per_mol": {"ωB97M-V": 148.9, "PBE0-D3(BJ)": 142.9, "r²SCAN-D4": 126.3, "ωB97M(2)": 154.8, "CCSD(T)": 152.8}, "agreement": "They agree on its sign, and span 28 kJ/mol, or 19% of ωB97M-V's.", "the_same_in_plane_waves": {"rev-vdW-DF2": 129.7, "r²SCAN+rVV10": 125.5, "optB88-vdW": 128.7, "RPBE": 134.7}, "PBE0-D3(BJ)_entropy_at_298_K_and_1_bar_J_per_mol_K": -12}, "in_PBE0-D3(BJ)": {"imaginary_wavenumber_cm⁻¹": 452, "breaking": [{"bond": "C–C", "length_Å": 2.14, "PBE0_order": 0.43}, {"bond": "Al–C", "length_Å": 2.005, "PBE0_order": 0.5}], "forming": [{"bond": "Al–C", "length_Å": 2.118, "PBE0_order": 0.41}], "atoms_Å": "Al 0.000 0.000 0.000; Br -1.979 -1.140 0.283; C 0.589 1.235 1.401; H -0.017 2.147 1.327; H 1.621 1.546 1.187; C 0.514 0.675 2.823; H -0.530 0.407 3.025; C 1.349 -0.589 2.964; H 1.310 -0.982 3.982; H 2.398 -0.388 2.724; H 1.001 -1.380 2.293; C 0.937 1.714 3.853; H 0.327 2.616 3.777; H 0.846 1.329 4.872; H 1.980 2.004 3.697; C 1.346 -1.185 -0.896; H 2.347 -1.055 -0.497; H 0.974 -2.204 -0.899; C 1.005 -0.378 -2.031; H 0.275 -0.805 -2.708; C -0.309 1.271 -1.665; H -1.254 1.447 -1.123; H 0.335 2.139 -1.534; H -0.603 1.174 -2.705; C 2.055 0.468 -2.676; H 2.641 1.006 -1.930; H 2.735 -0.210 -3.200; H 1.655 1.179 -3.397"}}, "forward_rate_at_300_°C": {"log10_per_s_in_100_Pa_of_N2": {"ωB97M-V": -0.9, "PBE0-D3(BJ)": -0.4, "r²SCAN-D4": 1.1, "ωB97M(2)": -1.5, "CCSD(T)": -1.3}, "in_ωB97M-V": {"at_high_pressure": {"log10_per_s": -0.9, "Arrhenius_energy_kJ_per_mol": 157, "log10_of_the_prefactor_per_s": 13.4}, "log10_of_the_share_of_10_Pa_of_this_reactant_that_this_step_alone_would_split_at_equilibrium": 0.0}}}, {"reaction": "Al(CH3CH(CH2)CH3)2Br → Al(CH3CH(CH2)CH3)Br + CH3CH(CH2)CH3", "how": "a ligand leaves the metal", "products_less_the_molecule": {"enthalpy_at_298_K_kJ_per_mol": {"ωB97M-V": 336.4, "PBE0-D3(BJ)": 310.4, "r²SCAN-D4": 296.7, "ωB97M(2)": 333.2, "CCSD(T)": 328.4}, "agreement": "They agree on its sign, and span 40 kJ/mol, or 12% of ωB97M-V's.", "the_same_in_plane_waves": {"rev-vdW-DF2": 302.8, "r²SCAN+rVV10": 297.7, "optB88-vdW": 303.0, "RPBE": 267.7}, "PBE0-D3(BJ)_entropy_at_298_K_and_1_bar_J_per_mol_K": 203}, "ceiling_on_the_forward_rate_at_300_°C": {"log10_per_s_in_100_Pa_of_N2": {"ωB97M-V": -9.9, "PBE0-D3(BJ)": -7.6, "r²SCAN-D4": -6.3, "ωB97M(2)": -9.7, "CCSD(T)": -9.2}, "in_ωB97M-V": {"at_high_pressure": {"log10_per_s": -9.9, "Arrhenius_energy_kJ_per_mol": 339, "log10_of_the_prefactor_per_s": 21.0}, "log10_of_the_share_of_10_Pa_of_this_reactant_that_this_step_alone_would_split_at_equilibrium": -7.8}}}, {"reaction": "Al(CH3CH(CH2)CH3)2Br → Al(CH3CH(CH2)CH3)(CH3CHCH2)Br + CH3", "how": "a covalent bond breaks", "products_less_the_molecule": {"enthalpy_at_298_K_kJ_per_mol": {"ωB97M-V": 326.2, "PBE0-D3(BJ)": 310.1, "r²SCAN-D4": 284.6, "ωB97M(2)": 333.4, "CCSD(T)": 325.6}, "agreement": "They agree on its sign, and span 49 kJ/mol, or 15% of ωB97M-V's.", "the_same_in_plane_waves": {"rev-vdW-DF2": 306.6, "r²SCAN+rVV10": 285.6, "optB88-vdW": 301.2, "RPBE": 272.2}, "PBE0-D3(BJ)_entropy_at_298_K_and_1_bar_J_per_mol_K": 173}, "ceiling_on_the_forward_rate_at_300_°C": {"log10_per_s_in_100_Pa_of_N2": {"ωB97M-V": -10.4, "PBE0-D3(BJ)": -9.0, "r²SCAN-D4": -6.7, "ωB97M(2)": -11.1, "CCSD(T)": -10.4}, "in_ωB97M-V": {"at_high_pressure": {"log10_per_s": -10.4, "Arrhenius_energy_kJ_per_mol": 330, "log10_of_the_prefactor_per_s": 19.6}, "log10_of_the_share_of_10_Pa_of_this_reactant_that_this_step_alone_would_split_at_equilibrium": -8.2}}}, {"reaction": "Al(CH3CH(CH2)CH3)2Br → Al(CH3CH(CH2)CH3)2 + Br", "how": "a ligand leaves the metal", "products_less_the_molecule": {"enthalpy_at_298_K_kJ_per_mol": {"ωB97M-V": 448.3, "PBE0-D3(BJ)": 436.3, "r²SCAN-D4": 439.7, "ωB97M(2)": 449.8, "CCSD(T)": 446.6}, "agreement": "They agree on its sign, and span 13 kJ/mol, or 3% of ωB97M-V's.", "the_same_in_plane_waves": {"rev-vdW-DF2": 428.8, "r²SCAN+rVV10": 442.2, "optB88-vdW": 427.6, "RPBE": 407.6}, "spin–orbit_shift_within_those_kJ_per_mol (only degenerate radicals' and atoms' first-order lowering)": -15.4, "PBE0-D3(BJ)_entropy_at_298_K_and_1_bar_J_per_mol_K": 131}, "ceiling_on_the_forward_rate_at_300_°C": {"log10_per_s_in_100_Pa_of_N2": {"ωB97M-V": -24.1, "PBE0-D3(BJ)": -23.1, "r²SCAN-D4": -23.4, "ωB97M(2)": -24.3, "CCSD(T)": -24.0}, "in_ωB97M-V": {"at_high_pressure": {"log10_per_s": -24.1, "Arrhenius_energy_kJ_per_mol": 449, "log10_of_the_prefactor_per_s": 16.8}, "log10_of_the_share_of_10_Pa_of_this_reactant_that_this_step_alone_would_split_at_equilibrium": -14.9}}}, {"reaction": "Al(CH3CH(CH2)CH3)2Br → AlBr + CH3CH(CH3)CH2CH2CH(CH3)CH3", "how": "an elimination", "products_less_the_molecule": {"enthalpy_at_298_K_kJ_per_mol": {"ωB97M-V": 86.6, "PBE0-D3(BJ)": 97.4, "r²SCAN-D4": 111.3, "ωB97M(2)": 85.0, "CCSD(T)": 89.4}, "agreement": "They agree on its sign, and span 26 kJ/mol, or 30% of ωB97M-V's.", "the_same_in_plane_waves": {"rev-vdW-DF2": 76.4, "r²SCAN+rVV10": 111.9, "optB88-vdW": 81.5, "RPBE": 68.1}, "PBE0-D3(BJ)_entropy_at_298_K_and_1_bar_J_per_mol_K": 142}, "saddle": "In 24 tries the learned potential found no saddle that joins these, which doesn't show that there is none. It has no rate."}], "these_channels_together": {"conditions": "10 Pa of the vapour in 100 Pa of N2. In ωB97M-V at 300 °C the fastest is Al(CH3CH(CH2)CH3)2Br → AlH(CH3CH(CH2)CH3)Br + CH3C(CH2)CH3, which has the rate of its saddle. It's for single molecules, with no oligomer counted.", "fastest_of_them_at_300_°C": "the same in every method", "log10_of_the_forward_rate_per_s": {"100 °C": {"ωB97M-V": -3.3, "PBE0-D3(BJ)": -2.2, "r²SCAN-D4": -0.5, "ωB97M(2)": -3.8, "CCSD(T)": -3.8}, "200 °C": {"ωB97M-V": 0.2, "PBE0-D3(BJ)": 1.0, "r²SCAN-D4": 2.4, "ωB97M(2)": -0.2, "CCSD(T)": -0.3}, "300 °C": {"ωB97M-V": 2.4, "PBE0-D3(BJ)": 3.1, "r²SCAN-D4": 4.2, "ωB97M(2)": 2.1, "CCSD(T)": 2.1}, "400 °C": {"ωB97M-V": 4.0, "PBE0-D3(BJ)": 4.6, "r²SCAN-D4": 5.6, "ωB97M(2)": 3.8, "CCSD(T)": 3.7}}, "spread_across_methods_in_powers_of_ten": {"100 °C": 3.3, "200 °C": 2.6, "300 °C": 2.2, "400 °C": 1.8}, "°C_at_which_the_forward_rate_reaches_0.01_per_s": {"ωB97M-V": 130, "PBE0-D3(BJ)": 105, "r²SCAN-D4": 60, "ωB97M(2)": 145, "CCSD(T)": 145}, "°C_at_which_Al(CH3CH(CH2)CH3)2Br → AlH(CH3CH(CH2)CH3)Br + CH3C(CH2)CH3_alone_would_split_1%_of_10_Pa_of_its_reactant_at_equilibrium": {"ωB97M-V": 60, "PBE0-D3(BJ)": 85, "r²SCAN-D4": 60, "ωB97M(2)": 60, "CCSD(T)": 50}}, "species": [{"species": "Al(CH3CH(CH2)CH3)2Br", "spin_in_ωB97M-V": "singlet", "in_PBE0-D3(BJ)": {"ligands": [{"ligand": "Br", "count": 1, "distances_Å": {"Al–Br": [2.281]}, "summed_bond_order": 0.98, "intrinsic_charge_e": -0.34}, {"ligand": "CH3CH(CH2)CH3", "count": 2, "distances_Å": {"Al–C": [1.953]}, "summed_bond_order": 0.82, "intrinsic_charge_e": -0.33}], "centre's_charge_e": {"intrinsic": 1.0, "Bader": 2.27}, "dipole_moment_D": 1.99, "highest_filled_level_eV": -7.23, "orbital_gap_eV": 6.5, "zero_point_energy_kJ_per_mol": 639.1, "entropy_at_298_K_J_per_mol_K": 511, "atoms_Å": "Al 0.000 0.000 0.000; Br -2.234 -0.451 -0.080; C 0.739 0.331 1.778; H 0.474 1.348 2.091; H 1.835 0.318 1.710; C 0.279 -0.678 2.834; H -0.811 -0.610 2.917; C 0.622 -2.098 2.405; H 0.316 -2.832 3.153; H 1.699 -2.207 2.249; H 0.118 -2.370 1.470; C 0.876 -0.372 4.201; H 0.615 0.637 4.526; H 0.521 -1.074 4.959; H 1.967 -0.439 4.167; C 0.929 0.050 -1.717; H 0.750 1.026 -2.186; H 2.010 0.008 -1.529; C 0.534 -1.072 -2.682; H -0.540 -0.986 -2.882; C 1.271 -0.957 -4.009; H 1.082 0.010 -4.481; H 2.350 -1.047 -3.857; H 0.964 -1.740 -4.707; C 0.777 -2.435 -2.049; H 1.830 -2.552 -1.775; H 0.176 -2.572 -1.143; H 0.517 -3.249 -2.729"}}, {"species": "Al(CH3CH(CH2)CH3)Br", "spin_in_ωB97M-V": "doublet", "in_PBE0-D3(BJ)": {"ligands": [{"ligand": "Br", "count": 1, "distances_Å": {"Al–Br": [2.29]}, "summed_bond_order": 1.04, "intrinsic_charge_e": -0.33}, {"ligand": "CH3CH(CH2)CH3", "count": 1, "distances_Å": {"Al–C": [1.98]}, "summed_bond_order": 0.86, "intrinsic_charge_e": -0.29}], "centre's_charge_e": {"intrinsic": 0.62, "Bader": 1.47}, "atoms_Å": "Al 0.000 0.000 0.000; Br 2.120 0.399 -0.768; C -0.786 1.435 1.115; H -1.668 1.044 1.635; H -1.151 2.201 0.419; C 0.206 2.030 2.115; H 1.062 2.424 1.555; C 0.724 0.962 3.068; H -0.101 0.502 3.619; H 1.256 0.167 2.533; H 1.422 1.379 3.797; C -0.422 3.184 2.887; H -1.279 2.834 3.470; H -0.773 3.966 2.212; H 0.295 3.631 3.581"}}, {"species": "CH3CH(CH2)CH3", "spin_in_ωB97M-V": "doublet", "in_PBE0-D3(BJ)": {"bond_lengths_Å": {"C–H": [1.08, 1.09, 1.1], "C–C": [1.48, 1.52]}, "atoms_Å": "C 0.000 0.000 0.000; H -0.539 0.512 0.787; H -0.554 -0.681 -0.634; C 1.479 0.079 -0.081; H 1.898 -0.704 0.575; C 1.981 -0.205 -1.493; H 1.623 0.559 -2.188; H 3.072 -0.210 -1.528; H 1.628 -1.175 -1.850; C 1.999 1.418 0.432; H 3.091 1.441 0.431; H 1.659 1.609 1.452; H 1.643 2.235 -0.199"}}, {"species": "Al(CH3CH(CH2)CH3)2", "spin_in_ωB97M-V": "doublet", "in_PBE0-D3(BJ)": {"ligands": [{"ligand": "CH3CH(CH2)CH3", "count": 2, "distances_Å": {"Al–C": [1.987]}, "summed_bond_order": 0.85, "intrinsic_charge_e": -0.34}], "centre's_charge_e": {"intrinsic": 0.68, "Bader": 1.47}, "atoms_Å": "Al 0.000 0.000 0.000; C -1.522 0.877 0.929; H -2.450 0.508 0.472; H -1.537 0.475 1.952; C -1.544 2.407 0.959; H -0.649 2.756 1.487; C -2.757 2.932 1.717; H -2.780 2.548 2.739; H -3.681 2.617 1.224; H -2.758 4.024 1.765; C -1.507 2.980 -0.450; H -2.370 2.636 -1.027; H -1.528 4.072 -0.442; H -0.604 2.674 -0.987; C 1.762 0.878 -0.270; H 1.786 1.211 -1.318; H 2.534 0.098 -0.211; C 2.132 2.033 0.662; H 1.390 2.830 0.537; C 2.097 1.590 2.118; H 2.362 2.405 2.794; H 2.807 0.774 2.287; H 1.104 1.233 2.408; C 3.496 2.616 0.315; H 3.748 3.461 0.961; H 4.276 1.858 0.433; H 3.524 2.961 -0.721"}}, {"species": "Br", "spin_in_ωB97M-V": "doublet"}, {"species": "Al(CH3CH(CH2)CH3)(CH3CHCH2)Br", "spin_in_ωB97M-V": "doublet", "in_PBE0-D3(BJ)": {"ligands": [{"ligand": "Br", "count": 1, "distances_Å": {"Al–Br": [2.278]}, "summed_bond_order": 0.97, "intrinsic_charge_e": -0.34}, {"ligand": "CH3CH(CH2)CH3", "count": 1, "distances_Å": {"Al–C": [1.951]}, "summed_bond_order": 0.83, "intrinsic_charge_e": -0.33}, {"ligand": "CH3CHCH2", "count": 1, "distances_Å": {"Al–C": [2.034, 2.157]}, "summed_bond_order": 1.0, "intrinsic_charge_e": -0.27}], "centre's_charge_e": {"intrinsic": 0.94, "Bader": 2.25}, "atoms_Å": "Al 0.000 0.000 0.000; Br 1.044 1.807 -0.916; C 0.567 -0.661 1.746; H 0.122 -1.653 1.902; H 0.141 -0.019 2.526; C 2.087 -0.750 1.918; H 2.503 0.256 1.787; C 2.706 -1.647 0.856; H 3.788 -1.722 0.975; H 2.291 -2.658 0.915; H 2.515 -1.267 -0.154; C 2.461 -1.233 3.313; H 2.042 -0.581 4.082; H 2.074 -2.242 3.486; H 3.545 -1.263 3.449; C -1.734 -0.556 -0.906; H -2.404 -1.010 -0.182; H -2.165 0.240 -1.505; C -0.708 -1.374 -1.504; H -0.551 -2.364 -1.082; C -0.223 -1.148 -2.899; H -0.199 -0.086 -3.148; H 0.777 -1.554 -3.057; H -0.895 -1.636 -3.617"}}, {"species": "CH3", "spin_in_ωB97M-V": "doublet", "in_PBE0-D3(BJ)": {"bond_lengths_Å": {"C–H": [1.08]}, "atoms_Å": "C 0.000 0.000 0.000; H 0.208 0.568 0.894; H -0.318 -1.029 0.076; H 0.110 0.460 -0.970"}}, {"species": "AlH(CH3CH(CH2)CH3)Br", "spin_in_ωB97M-V": "singlet", "in_PBE0-D3(BJ)": {"ligands": [{"ligand": "Br", "count": 1, "distances_Å": {"Al–Br": [2.266]}, "summed_bond_order": 1.01, "intrinsic_charge_e": -0.33}, {"ligand": "CH3CH(CH2)CH3", "count": 1, "distances_Å": {"Al–C": [1.948]}, "summed_bond_order": 0.83, "intrinsic_charge_e": -0.33}, {"ligand": "H", "count": 1, "distances_Å": {"Al–H": [1.579]}, "summed_bond_order": 0.89, "intrinsic_charge_e": -0.23}], "centre's_charge_e": {"intrinsic": 0.89, "Bader": 2.25}, "atoms_Å": "Al 0.000 0.000 0.000; Br 1.636 -1.385 -0.735; C 0.228 1.915 -0.276; H -0.406 2.446 0.447; H -0.195 2.157 -1.261; C 1.666 2.431 -0.183; H 2.274 1.884 -0.912; C 2.245 2.159 1.198; H 2.272 1.087 1.421; H 1.647 2.650 1.972; H 3.269 2.529 1.284; C 1.748 3.914 -0.518; H 2.779 4.275 -0.477; H 1.360 4.115 -1.518; H 1.159 4.501 0.192; H -1.255 -0.700 0.654"}}, {"species": "CH3C(CH2)CH3", "spin_in_ωB97M-V": "singlet", "in_PBE0-D3(BJ)": {"bond_lengths_Å": {"C–H": [1.08, 1.09], "C–C": [1.33, 1.5]}, "atoms_Å": "C 0.000 0.000 0.000; H -0.482 0.463 -0.853; H 0.556 0.648 0.667; C -0.087 -1.308 0.218; C 0.572 -1.965 1.389; H 1.279 -2.731 1.056; H -0.168 -2.475 2.014; H 1.108 -1.246 2.008; C -0.849 -2.218 -0.691; H -1.301 -1.676 -1.521; H -1.642 -2.738 -0.144; H -0.194 -2.993 -1.101"}}, {"species": "Al(CH3CH(CH2)CH3)(CH3)Br", "spin_in_ωB97M-V": "singlet", "in_PBE0-D3(BJ)": {"ligands": [{"ligand": "Br", "count": 1, "distances_Å": {"Al–Br": [2.276]}, "summed_bond_order": 0.99, "intrinsic_charge_e": -0.34}, {"ligand": "CH3CH(CH2)CH3", "count": 1, "distances_Å": {"Al–C": [1.952]}, "summed_bond_order": 0.82, "intrinsic_charge_e": -0.34}, {"ligand": "CH3", "count": 1, "distances_Å": {"Al–C": [1.942]}, "summed_bond_order": 0.84, "intrinsic_charge_e": -0.36}], "centre's_charge_e": {"intrinsic": 1.04, "Bader": 2.28}, "atoms_Å": "Al 0.000 0.000 0.000; Br -1.299 -1.849 -0.271; C -0.053 0.837 1.763; H 0.793 1.533 1.846; H -0.953 1.462 1.824; C -0.022 -0.151 2.932; H -0.892 -0.811 2.843; C 1.226 -1.020 2.866; H 1.272 -1.725 3.698; H 2.129 -0.405 2.898; H 1.255 -1.615 1.945; C -0.108 0.565 4.273; H -1.013 1.172 4.338; H -0.116 -0.144 5.105; H 0.749 1.231 4.408; C 1.017 0.571 -1.553; H 1.532 1.520 -1.391; H 1.770 -0.182 -1.806; H 0.372 0.673 -2.429"}}, {"species": "CH3CHCH2", "spin_in_ωB97M-V": "singlet", "in_PBE0-D3(BJ)": {"bond_lengths_Å": {"C–H": [1.08, 1.09], "C–C": [1.32, 1.49]}, "atoms_Å": "C 0.000 0.000 0.000; H 0.525 0.502 0.806; H -0.525 0.626 -0.711; C 0.003 -1.321 -0.107; H -0.538 -1.779 -0.932; C 0.697 -2.253 0.824; H 1.432 -2.864 0.292; H 1.212 -1.713 1.619; H -0.012 -2.948 1.284"}}, {"species": "AlBr", "spin_in_ωB97M-V": "singlet", "in_PBE0-D3(BJ)": {"ligands": [{"ligand": "Br", "count": 1, "distances_Å": {"Al–Br": [2.313]}, "summed_bond_order": 1.13, "intrinsic_charge_e": -0.33}], "centre's_charge_e": {"intrinsic": 0.33, "Bader": 0.83}, "atoms_Å": "Al 0.000 0.000 0.000; Br -0.302 1.494 1.739"}}, {"species": "CH3CH(CH3)CH2CH2CH(CH3)CH3", "spin_in_ωB97M-V": "singlet", "in_PBE0-D3(BJ)": {"bond_lengths_Å": {"C–H": [1.09, 1.1], "C–C": [1.52, 1.53]}, "atoms_Å": "C 0.000 0.000 0.000; H -0.055 -0.863 0.671; H 0.755 -0.214 -0.757; H -0.963 0.086 -0.508; C 0.318 1.265 0.784; H 0.407 2.093 0.069; C -0.813 1.594 1.746; H -0.942 0.790 2.478; H -1.762 1.716 1.219; H -0.613 2.515 2.297; C 1.642 1.159 1.534; H 1.781 2.072 2.126; H 1.565 0.339 2.257; C 2.859 0.962 0.646; H 2.825 -0.025 0.172; H 2.822 1.692 -0.171; C 4.199 1.105 1.363; H 4.222 2.099 1.827; C 5.345 1.024 0.366; H 6.311 1.167 0.857; H 5.364 0.044 -0.120; H 5.248 1.780 -0.415; C 4.374 0.068 2.462; H 4.313 -0.944 2.049; H 3.611 0.158 3.237; H 5.349 0.170 2.944"}}], "relaxed_again_in_plane_waves": {"method": "From the same search, relaxed in rev-vdW-DF2 with the spin held, and with vibrations by finite differences. Its entropy is harmonic, at 1 bar, with softer modes raised to 50 cm⁻¹.", "species": [{"species": "Al(CH3CH(CH2)CH3)2Br", "in_rev-vdW-DF2": {"spin": "singlet", "entropy_at_298_K_J_per_mol_K": 533, "wavenumbers_cm⁻¹_(imaginary_as_negative)": "11 21 47 60 60 70 166 177 207 235 237 244 263 270 345 363 379 382 414 416 613 625 661 687 801 802 898 899 929 931 937 937 986 999 1046 1056 1142 1146 1159 1159 1184 1189 1306 1308 1310 1312 1348 1349 1366 1368 1386 1389 1427 1431 1441 1442 1449 1451 1455 1456 2893 2896 2910 2910 2912 2914 2928 2929 2935 2938 2969 2972 2990 2990 3000 3001 3004 3004"}}]}, "run_times": ["search over shapes, conformers and spins, with the learned potential OrbMol-v2, 3 runs (26 to 28 atoms): 85 to 264 s each on 16 vCPUs (AMD EPYC).", "rev-vdW-DF2 relaxations and vibrations in plane waves, in the DFT code (28 atoms): 2,682 s on 16 vCPUs (AMD EPYC).", "single points in four functionals in plane waves, in the DFT code, 8 runs (19 to 28 atoms): 98 to 195 s each on 16 vCPUs (AMD EPYC).", "PBE0-D3(BJ) relaxations and vibrations, in the DFT code (28 atoms): 232 s on 16 vCPUs (AMD EPYC).", "single points in four functionals, with PBE0's charges and bond orders, in the DFT code, 3 runs (28 atoms): 98 to 141 s each on 16 vCPUs (AMD EPYC).", "survey of the ways to fall apart, with the learned potential OrbMol-v2 (28 atoms): 97 s on 16 vCPUs (AMD EPYC).", "CCSD(T) in a triple-zeta basis, and MP2 in a quadruple-zeta one, in the DFT code, 4 runs (24 to 28 atoms): 34 to 46 s each on one H200.", "search over shapes, conformers and spins, with the learned potential OrbMol-v2, 9 runs (2 to 24 atoms): 12 to 122 s each on 4 vCPUs (AMD EPYC, Intel Xeon).", "PBE0-D3(BJ) relaxations and vibrations, in the DFT code, 6 runs (15 to 27 atoms): 87 to 747 s each on 8 vCPUs (AMD EPYC).", "single points in four functionals, with PBE0's charges and bond orders, in the DFT code, 6 runs (15 to 27 atoms): 68 to 200 s each on 8 vCPUs (AMD EPYC).", "CCSD(T) in a triple-zeta basis, and MP2 in a quadruple-zeta one, in the DFT code, 3 runs (15 to 19 atoms): 111 to 717 s each on 16 vCPUs (AMD EPYC).", "single points in four functionals in plane waves, in the DFT code, 8 runs (1 to 16 atoms): 65 to 257 s each on 8 vCPUs (AMD EPYC).", "PBE0-D3(BJ) relaxations and vibrations, in the DFT code, 6 runs (1 to 13 atoms): 6 to 33 s each on 4 vCPUs (AMD EPYC).", "single points in four functionals, with PBE0's charges and bond orders, in the DFT code, 6 runs (1 to 13 atoms): 5 to 32 s each on 4 vCPUs (AMD EPYC).", "CCSD(T) in a triple-zeta basis, and MP2 in a quadruple-zeta one, in the DFT code, 3 runs (9 to 13 atoms): 7 to 86 s each on 8 vCPUs (AMD EPYC).", "CCSD(T) in a triple-zeta basis, and MP2 in a quadruple-zeta one, in the DFT code (27 atoms): 54 s on one H100.", "single points in four functionals in plane waves, in the DFT code, in which at least one calculation stopped for want of memory, 4 runs (19 to 27 atoms): 64 to 128 s each on 8 vCPUs (AMD EPYC).", "CCSD(T) in a triple-zeta basis, and MP2 in a quadruple-zeta one, in the DFT code, 3 runs (1 to 4 atoms): 4 to 8 s each on 4 vCPUs (AMD EPYC).", "search for a saddle point, with the learned potential OrbMol-v2, 6 runs (28 atoms): 518 to 737 s each on 16 vCPUs (AMD EPYC).", "PBE0-D3(BJ) saddle search and vibrations, in the DFT code, 2 runs (28 atoms): 161 to 205 s each on 16 vCPUs (AMD EPYC).", "CCSD(T) in a triple-zeta basis, and MP2 in a quadruple-zeta one, in the DFT code (26 atoms): 231 s on 32 vCPUs (AMD EPYC)."]}